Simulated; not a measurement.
{"formula": "Pd2Ag2Bi", "space_group": "C2/m", "property": "orbital make-up of the electronic states", "method": {"name": "r²SCAN, with Löwdin's projections of the states", "program": "our DFT code", "known_error": "In our tests on 61 crystals, our DFT code and VASP agreed within 0.05 eV on a centre and 1 point on a share nine times in ten, but another choice of orbitals often changes a share by 10 to 60% of itself, and typically moves a centre by 0.1 eV, or by 0.3 for an early metal's d and 0.7 for a metal's p."}, "notes": ["Our DFT code projects the states on free atoms' orbitals, made orthogonal by Löwdin's method, and our own script averages over energy, so counts and shares are approximate.", "A shell's centre is the mean energy of the middle 80% of its filled states, over all its element's atoms, and its marks are the means around their 10% and 90% points. Its count includes its share of the bonds, so a formally empty shell has one too.", "Energies are from the Fermi level, and states are counted down to −12 eV, or −17 for Bi 6s and Bi 6p. A shell may have gaps between its marks, so its centre is a mean and needn't be a level. Weight in a distant band can pull a mark far out, and the centre too.", "Densities of states are of both spins, and are converged to about 5%, except beside narrow peaks and in dips. Those at the Fermi level are averaged over about 0.1 eV, so beside a steep edge they take in its tail.", "The rest of the states lies in shells that aren't named, such as most elements' outer s, or in no orbital, as between the atoms. Most metals' empty p shells aren't projected on, so their neighbours' counts and shares take in part of that weight.", "These states are calculated without spin–orbit coupling, which would split Bi 6p."], "structure": {"cell": {"a": 8.625, "b": 4.281, "c": 6.201, "beta": 127.97}, "sites": [["Pd", "4i", 0.4016, 0, 0.2021], ["Ag", "4i", 0.1929, 0, 0.596], ["Bi", "2a", 0, 0, 0]], "relaxed_in": "r²SCAN", "starting_structure": "a calculated one from the Alexandria database"}, "values": {"filled_shells": {"Pd 4d": {"electrons_per_atom": 9.5, "centre_eV": -2.58, "lower_mark_eV": -4.6, "upper_mark_eV": -1.3}, "Ag 4d": {"electrons_per_atom": 9.8, "centre_eV": -4.81, "lower_mark_eV": -5.8, "upper_mark_eV": -3.1}, "Bi 6s": {"electrons_per_atom": 1.8, "centre_eV": -11.29, "lower_mark_eV": -12.3, "upper_mark_eV": -2.9}, "Bi 6p": {"electrons_per_atom": 3.3, "centre_eV": -4.02, "lower_mark_eV": -6.2, "upper_mark_eV": -0.7}}, "states_at_the_fermi_level_per_eV_per_atom": 0.35, "mean_states_per_eV_per_atom_in_ranges_from_the_fermi_level": {"−1.5 to 0 eV": 0.58, "−0.3 to 0 eV": 0.33, "0 to 0.3 eV": 0.38, "0 to 1.5 eV": 0.32}, "shares_at_the_fermi_level_percent": {"Bi 6p": 32, "Pd 4d": 31, "Ag 4d": 6, "Bi 6s": 4, "the rest": 26}, "states_at_the_fermi_level_per_eV_per_atom_of_its_element": {"Pd 4d": 0.27, "Ag 4d": 0.056, "Bi 6s": 0.07, "Bi 6p": 0.57}}, "ground_state": {"method": "r²SCAN", "program": "our DFT code", "energy_above_hull_meV_per_atom": 73, "magnetic_order": "none"}, "notes_on_the_results": {"notes": ["Within 1.5 eV of the Fermi level the density of states, per eV and atom and averaged over about 0.1 eV, is highest (1.21) at −1.40 eV. Within 1.5 eV of the Fermi level it is lowest (0.21) at the upper end of that range."]}, "run_times": {"this_property": ["Our DFT code, r²SCAN single point with density of states (5 atoms, 10×10×10 k-mesh, 18×18×18 k-mesh for the density of states): 28 s on 16 vCPUs (AMD EPYC)."]}}